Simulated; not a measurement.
{"material": "amorphous SiO₂/largely crystalline HfO₂ with an oxide layer of 50% B and 50% P", "family": "dipole layers between amorphous silica and largely crystalline hafnia", "design": {"dopant": "P", "codopant": "B", "share": 50}, "added_cations_1e14_per_cm2": {"B": 3.63, "P": 3.63}, "method": "Learned potentials made this structure. NEP89 quenched the two films, and PET-MAD relaxed them, and then, with every mass set to 25 u, melted the middle of the stack at 5000 K, held it at 3200 K for 4.5 ps, cooled it to 1400 K in 9 ps and then to 100 K, and relaxed it. r²SCAN at 500 eV (PAW, Γ point, dipole correction) then relaxed it for up to 12 steps, towards 0.12 eV/Å. Atoms tagged 0 stayed where the potentials put them, and those tagged 2 moved as one body. The undoped stacks' and crystalline oxides' values were calculated beforehand in the DFT code, with the same PAW files. A threshold shift is the vacuum step of a blank, which is the same stack with a layer of HfO₂, less this stack's. In trials with P alone, no chain of bonds joined the silica to the hafnia in 3 of 16 cells. The shift of such a cell is that of two separate faces with the oxide between them, and not of a bonded gate stack.", "check_against_measurements": "This method missed its check: for six elements, differences between mean shifts were 0.32 V off, where 0.25 was allowed and predicting no change gives 0.44. That supports a large change's direction, and not its size. The other quantities are unchecked. No measured shift was compared for B. No measured shift was compared for P.", "limits": "There is no silicon channel, gate metal or fixed charge, and the layer was put at the interface by hand. The potentials have no explicit long-range electrostatics. PET-MAD's energies favour large dipoles more than r²SCAN's do, so it probably exaggerates differences between layers. The slab's free faces can set its gap. The melt's height is fixed by an assumed volume for each oxide, which the added thickness mostly repeats.", "note": "This is one small glass. Its step scatters from glass to glass by 0.6 to 1.2 V, depending on the layer, so only the mean of many is a prediction. A state's shares are as the DFT code divides it among the atoms, and another division would give other shares.", "zero_of_the_shifts": "The blank only adds HfO₂ to HfO₂, which should shift nothing, yet its vacuum step lies 0.26 ± 0.05 V from that of the stack with no layer, for an unknown cause. So the zero of these shifts is unsure by about that much, and those from the blank were mostly more negative than the measured ones.", "threshold_shift_of_all_cells_V": {"mean": -0.343, "standard_error": 0.113, "cells": 126, "mean_from_the_stack_with_no_layer": -0.078}, "r2SCAN": {"vacuum_step_hafnia_less_silica_eV": 0.382, "slab_gap_eV": 4.135, "highest_filled_state_shares": {"O": 0.95, "Si": 0.0, "Hf": 0.04, "P": 0.0, "B": 0.01}, "lowest_empty_state_shares": {"O": 0.69, "Si": 0.29, "Hf": 0.02, "P": 0.01, "B": 0.0}, "threshold_shift_V": -0.836, "largest_force_left_eV_per_angstrom": 0.086, "dopants": {"B": {"effective_coordination_number": 2.91, "oxygen_bond_angstrom": 1.367, "share_of_its_oxygens_on_Si": 0.0, "share_of_its_oxygens_on_Hf": 0.82}, "P": {"effective_coordination_number": 3.85, "oxygen_bond_angstrom": 1.529, "share_of_its_oxygens_on_Si": 0.29, "share_of_its_oxygens_on_Hf": 0.5}}, "Si_O_Si_bridges": 45, "oxygens_on_one_Si": 6, "O_O_bonds": 0}, "structure_from_the_learned_potentials": {"cell_angstrom": [10.5, 10.5, 30.0], "elements": "O O Si Si Si O O O Si O O Si O O Si O Si O Si Si O O O O O Si O Si O O O O Si O Si Si O O Si O O O O Si O O O O O O Si O O Si O O O O O O Si O Si O Si Si O O O Si Si O O O O O O O Hf O O Hf O Hf O Hf Hf O Hf O Hf Hf O O Hf O O O Hf O O O O O O Hf O O Hf O O Hf O O Hf O Hf O Hf O Hf Hf Hf O Hf O Hf O O O Hf O O O O O O O O O Hf O O Hf P O B O O B P O O O O O O B O O O O O P O B O P", "tags": "111000111001100110111010000111100000001000100111101011110011111010111000221111211121221112211211222122211221112111112111122122111212121122111112111111111111111111111111", "positions_angstrom": [[3.868, 8.352, 9.701], [9.442, 0.958, 10.878], [0.387, 6.409, 10.999], [5.177, 0.056, 7.126], [10.236, 8.836, 7.512], [8.065, 0.122, 8.825], [3.426, 4.075, 12.412], [1.556, 10.496, 11.095], [4.735, 7.577, 10.892], [1.141, 4.42, 7.905], [4.697, 5.555, 5.945], [3.364, 3.635, 10.873], [5.474, 0.922, 14.278], [2.021, 5.082, 5.541], [1.091, 3.98, 6.339], [2.592, 0.532, 13.664], [2.536, 7.111, 12.957], [6.965, 6.523, 7.089], [9.087, 10.11, 9.956], [5.74, 4.677, 9.905], [0.993, 6.461, 9.502], [5.476, 10.496, 8.689], [8.171, 6.736, 9.513], [4.266, 1.364, 6.727], [8.49, 2.088, 7.096], [3.159, 6.142, 6.071], [2.283, 10.496, 5.755], [4.784, 9.736, 9.918], [1.637, 6.203, 11.967], [2.319, 2.452, 10.55], [7.252, 4.442, 10.473], [9.384, 10.019, 6.716], [2.674, 8.983, 6.269], [4.204, 9.258, 6.846], [2.622, 1.268, 6.739], [8.585, 3.684, 6.752], [8.774, 4.814, 7.933], [2.877, 6.382, 7.658], [2.409, 0.924, 10.011], [6.706, 0.15, 6.52], [2.934, 7.616, 5.387], [1.292, 8.655, 7.101], [10.478, 0.106, 13.121], [8.154, 0.487, 7.247], [1.854, 2.555, 6.161], [8.308, 9.242, 11.082], [2.961, 4.838, 9.872], [3.984, 7.365, 12.293], [4.919, 3.41, 10.483], [9.471, 7.399, 7.319], [2.717, 4.364, 13.831], [7.084, 4.106, 6.162], [7.747, 6.67, 11.988], [9.376, 1.122, 12.495], [5.717, 8.919, 11.013], [5.348, 6.166, 10.438], [10.009, 3.853, 5.906], [5.543, 4.683, 8.309], [2.775, 5.981, 14.157], [1.841, 8.582, 13.143], [8.604, 8.042, 12.102], [9.753, 5.224, 11.04], [1.567, 10.184, 12.756], [2.164, 1.002, 8.299], [8.221, 5.687, 10.767], [2.068, 5.464, 8.722], [9.627, 2.697, 13.012], [3.888, 0.45, 10.456], [8.246, 8.147, 16.163], [8.352, 6.4, 7.951], [6.032, 5.204, 6.835], [10.206, 9.215, 9.092], [9.438, 3.269, 22.968], [1.932, 10.129, 22.349], [6.451, 8.923, 20.039], [7.795, 0.197, 20.591], [6.115, 8.274, 14.897], [10.14, 3.108, 18.93], [3.374, 8.53, 22.798], [0.685, 4.225, 16.792], [7.384, 4.764, 20.805], [1.476, 10.084, 20.29], [10.016, 8.613, 24.613], [5.868, 3.606, 21.54], [1.962, 1.534, 24.274], [3.143, 1.493, 22.611], [3.568, 1.349, 15.312], [5.015, 5.544, 21.829], [7.479, 2.984, 17.058], [4.192, 3.311, 22.764], [8.749, 1.35, 22.764], [9.483, 8.147, 17.892], [7.428, 2.264, 15.095], [6.873, 4.686, 23.509], [5.981, 10.317, 21.767], [3.166, 10.175, 19.151], [9.828, 6.963, 22.727], [7.275, 7.676, 24.539], [6.0, 6.55, 23.588], [1.872, 0.619, 16.438], [9.943, 10.104, 22.473], [1.567, 3.485, 22.475], [2.043, 8.581, 24.428], [6.908, 2.06, 22.276], [5.026, 8.21, 17.049], [0.689, 6.856, 24.188], [1.786, 6.745, 22.489], [2.275, 3.071, 18.687], [6.709, 6.601, 20.195], [2.419, 4.971, 20.692], [1.955, 4.96, 24.497], [0.616, 2.166, 17.316], [10.347, 5.141, 20.931], [4.334, 1.491, 17.16], [3.831, 1.728, 19.106], [3.821, 5.166, 16.996], [8.782, 5.173, 22.729], [4.762, 3.547, 19.708], [0.846, 3.325, 20.482], [8.333, 9.755, 18.58], [1.128, 6.699, 20.529], [3.086, 5.106, 22.789], [0.574, 3.318, 24.169], [8.181, 7.019, 18.984], [8.445, 8.472, 23.134], [9.958, 1.353, 24.456], [3.571, 8.221, 18.466], [4.836, 1.22, 20.831], [2.235, 1.593, 20.761], [7.442, 10.266, 23.132], [3.566, 5.01, 18.942], [9.979, 5.144, 24.509], [5.884, 4.066, 16.713], [5.459, 8.321, 22.351], [7.528, 6.963, 22.06], [2.744, 8.302, 20.78], [4.004, 6.696, 23.849], [4.37, 10.454, 23.036], [7.542, 10.306, 15.216], [7.233, 2.257, 18.825], [8.992, 1.371, 19.265], [4.881, 6.566, 19.232], [9.888, 1.841, 21.063], [0.75, 10.203, 24.062], [9.957, 5.033, 16.45], [7.79, 0.896, 13.024], [7.513, 9.696, 19.672], [1.138, 3.997, 13.491], [0.242, 8.383, 19.674], [5.51, 7.535, 16.019], [6.98, 1.034, 14.37], [10.133, 7.684, 11.692], [3.244, 3.259, 14.888], [8.648, 4.606, 17.088], [9.182, 1.704, 17.153], [5.602, 6.208, 15.809], [2.495, 8.853, 16.931], [5.081, 5.128, 16.512], [2.223, 6.664, 18.784], [0.206, 9.383, 16.85], [0.486, 0.647, 18.881], [9.671, 4.564, 14.841], [8.321, 8.538, 13.651], [10.443, 3.339, 14.183], [10.187, 6.498, 16.666], [1.498, 9.753, 16.739], [0.321, 2.282, 15.156], [7.569, 8.741, 14.993]]}, "structure_after_r2SCAN": {"cell_angstrom": [10.5, 10.5, 30.0], "elements": "O O Si Si Si O O O Si O O Si O O Si O Si O Si Si O O O O O Si O Si O O O O Si O Si Si O O Si O O O O Si O O O O O O Si O O Si O O O O O O Si O Si O Si Si O O O Si Si O O O O O O O Hf O O Hf O Hf O Hf Hf O Hf O Hf Hf O O Hf O O O Hf O O O O O O Hf O O Hf O O Hf O O Hf O Hf O Hf O Hf Hf Hf O Hf O Hf O O O Hf O O O O O O O O O Hf O O Hf P O B O O B P O O O O O O B O O O O O P O B O P", "tags": "111000111001100110111010000111100000001000100111101011110011111010111000221111211121221112211211222122211221112111112111122122111212121122111112111111111111111111111111", "positions_angstrom": [[3.879, 8.353, 9.702], [9.522, 0.974, 10.756], [0.412, 6.426, 10.949], [5.177, 0.056, 7.126], [10.236, 8.836, 7.512], [8.065, 0.122, 8.825], [3.537, 4.138, 12.354], [1.559, 10.424, 10.969], [4.751, 7.575, 10.891], [1.141, 4.42, 7.905], [4.697, 5.555, 5.945], [3.396, 3.621, 10.848], [5.53, 0.899, 13.96], [2.021, 5.082, 5.541], [1.091, 3.98, 6.339], [2.689, 0.521, 13.405], [2.542, 7.117, 12.924], [6.965, 6.523, 7.089], [9.108, 10.117, 9.924], [5.754, 4.672, 9.906], [0.995, 6.478, 9.447], [5.476, 10.496, 8.689], [8.158, 6.74, 9.503], [4.266, 1.364, 6.727], [8.49, 2.088, 7.096], [3.159, 6.142, 6.071], [2.283, 10.496, 5.755], [4.795, 9.734, 9.927], [1.682, 6.231, 11.881], [2.34, 2.436, 10.567], [7.265, 4.458, 10.48], [9.384, 10.019, 6.716], [2.674, 8.983, 6.269], [4.204, 9.258, 6.846], [2.622, 1.268, 6.739], [8.585, 3.684, 6.752], [8.774, 4.814, 7.933], [2.877, 6.382, 7.658], [2.429, 0.917, 9.993], [6.706, 0.15, 6.52], [2.934, 7.616, 5.387], [1.292, 8.655, 7.101], [10.532, 0.127, 13.008], [8.154, 0.487, 7.247], [1.854, 2.555, 6.161], [8.313, 9.262, 11.034], [2.966, 4.814, 9.844], [4.004, 7.384, 12.292], [4.938, 3.376, 10.421], [9.471, 7.399, 7.319], [2.757, 4.373, 13.749], [7.084, 4.106, 6.162], [7.798, 6.699, 11.982], [9.445, 1.132, 12.364], [5.741, 8.911, 10.998], [5.348, 6.156, 10.44], [10.009, 3.853, 5.906], [5.543, 4.683, 8.309], [2.748, 5.978, 14.102], [1.829, 8.576, 13.085], [8.664, 8.07, 12.038], [9.778, 5.243, 11.004], [1.592, 10.156, 12.632], [2.164, 1.002, 8.299], [8.239, 5.699, 10.767], [2.068, 5.464, 8.722], [9.674, 2.728, 12.771], [3.911, 0.459, 10.453], [8.21, 8.136, 16.007], [8.352, 6.4, 7.951], [6.032, 5.204, 6.835], [10.206, 9.215, 9.092], [9.64, 3.17, 22.577], [2.134, 10.03, 21.958], [6.607, 8.881, 19.64], [8.008, 0.098, 20.25], [6.218, 8.262, 14.523], [10.29, 3.061, 18.592], [3.577, 8.431, 22.407], [0.799, 4.232, 16.463], [7.543, 4.682, 20.374], [1.628, 10.014, 19.919], [10.219, 8.514, 24.222], [6.069, 3.504, 21.135], [2.165, 1.435, 23.883], [3.346, 1.394, 22.22], [3.677, 1.302, 15.046], [5.215, 5.462, 21.428], [7.6, 3.002, 16.839], [4.394, 3.212, 22.373], [8.952, 1.251, 22.372], [9.641, 8.115, 17.577], [7.407, 2.292, 14.878], [7.076, 4.586, 23.118], [6.178, 10.229, 21.396], [3.303, 10.089, 18.763], [10.031, 6.864, 22.336], [7.478, 7.577, 24.148], [6.202, 6.45, 23.197], [2.008, 0.567, 16.115], [10.145, 10.005, 22.082], [1.77, 3.386, 22.084], [2.246, 8.482, 24.037], [7.103, 1.959, 21.873], [5.138, 8.114, 16.656], [0.891, 6.757, 23.797], [1.988, 6.646, 22.098], [2.424, 2.978, 18.275], [6.862, 6.524, 19.836], [2.594, 4.888, 20.29], [2.157, 4.861, 24.106], [0.754, 2.133, 16.986], [10.535, 5.045, 20.569], [4.552, 1.402, 16.824], [3.99, 1.634, 18.758], [3.912, 5.169, 16.585], [8.985, 5.074, 22.338], [4.885, 3.457, 19.342], [1.047, 3.246, 20.106], [8.499, 9.728, 18.21], [1.302, 6.611, 20.159], [3.288, 5.007, 22.398], [0.777, 3.219, 23.778], [8.38, 6.98, 18.684], [8.647, 8.373, 22.743], [10.161, 1.254, 24.065], [3.689, 8.131, 18.079], [5.01, 1.114, 20.448], [2.425, 1.514, 20.368], [7.644, 10.167, 22.741], [3.738, 4.933, 18.547], [10.181, 5.044, 24.118], [6.038, 4.155, 16.53], [5.662, 8.222, 21.96], [7.727, 6.867, 21.671], [2.913, 8.207, 20.381], [4.207, 6.597, 23.458], [4.573, 10.354, 22.645], [7.535, 10.33, 15.065], [7.378, 2.228, 18.58], [9.154, 1.31, 18.926], [5.036, 6.487, 18.839], [10.119, 1.725, 20.691], [0.953, 10.104, 23.671], [10.061, 5.036, 16.16], [7.869, 0.889, 12.861], [7.686, 9.636, 19.303], [1.214, 3.997, 13.262], [0.425, 8.324, 19.301], [5.594, 7.469, 15.597], [7.016, 1.039, 14.168], [10.176, 7.722, 11.592], [3.249, 3.214, 14.753], [8.785, 4.623, 16.859], [9.282, 1.72, 16.833], [5.665, 6.152, 15.323], [2.61, 8.792, 16.552], [5.19, 5.136, 16.153], [2.368, 6.569, 18.398], [0.314, 9.344, 16.44], [0.638, 0.589, 18.495], [9.708, 4.543, 14.573], [8.515, 8.625, 13.561], [10.509, 3.342, 13.933], [10.286, 6.511, 16.268], [1.611, 9.696, 16.371], [0.398, 2.253, 14.862], [7.627, 8.772, 14.818]]}, "run_times": ["melt and quench of 2 cells with the learned potential PET-MAD, 64 runs (168 atoms): 2,124 to 6,098 s each on 4 vCPUs (AMD EPYC, Intel Xeon).", "r²SCAN relaxation, 128 runs (168 atoms): 118 to 1,279 s each on 16 vCPUs (AMD EPYC, Intel Xeon).", "HSE06 single point, 4 runs (168 atoms): 417 to 1,063 s each on 16 vCPUs (AMD EPYC, Intel Xeon)."]}